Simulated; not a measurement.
{"formula": "Ru2Rh4Pd", "space_group": "R-3m", "property": "orbital make-up of the electronic states", "method": {"name": "r²SCAN, with Löwdin's projections of the states", "program": "our DFT code", "known_error": "In our tests on 61 crystals, our DFT code and VASP agreed within 0.05 eV on a centre and 1 point on a share nine times in ten, but another choice of orbitals often changes a share by 10 to 60% of itself, and typically moves a centre by 0.1 eV, or by 0.3 for an early metal's d and 0.7 for a metal's p."}, "notes": ["Our DFT code projects the states on free atoms' orbitals, made orthogonal by Löwdin's method, and our own script averages over energy, so counts and shares are approximate.", "A shell's centre is the mean energy of the middle 80% of its filled states, over all its element's atoms, and its marks are the means around their 10% and 90% points. Its count includes its share of the bonds, so a formally empty shell has one too.", "Energies are from the Fermi level, and states are counted down to −12 eV. A shell may have gaps between its marks, so its centre is a mean and needn't be a level. Weight in a distant band can pull a mark far out, and the centre too.", "Densities of states are of both spins, and are converged to about 5%, except beside narrow peaks and in dips. Those at the Fermi level are averaged over about 0.1 eV, so beside a steep edge they take in its tail.", "The rest of the states lies in shells that aren't named, such as most elements' outer s, or in no orbital, as between the atoms. Most metals' empty p shells aren't projected on, so their neighbours' counts and shares take in part of that weight."], "values": {"filled_shells": {"Ru 4d": {"electrons_per_atom": 7.1, "centre_eV": -3.28, "lower_mark_eV": -5.7, "upper_mark_eV": -0.7}, "Rh 4d": {"electrons_per_atom": 8.1, "centre_eV": -3.11, "lower_mark_eV": -5.5, "upper_mark_eV": -0.8}, "Pd 4d": {"electrons_per_atom": 9.2, "centre_eV": -3.05, "lower_mark_eV": -5.2, "upper_mark_eV": -0.9}}, "states_at_the_fermi_level_per_eV_per_atom": 1.0, "mean_states_per_eV_per_atom_in_ranges_from_the_fermi_level": {"−1.5 to 0 eV": 1.21, "−0.3 to 0 eV": 1.01, "0 to 0.3 eV": 1.12, "0 to 1.5 eV": 1.11}, "shares_at_the_fermi_level_percent": {"Rh 4d": 53, "Ru 4d": 30, "Pd 4d": 11, "the rest": 6}, "states_at_the_fermi_level_per_eV_per_atom_of_its_element": {"Ru 4d": 1.05, "Rh 4d": 0.92, "Pd 4d": 0.74}}, "structure": {"cell": {"a": 2.691, "c": 46.276}, "sites": [["Ru", "6c", 0, 0, 0.4289], ["Rh", "6c", 0, 0, 0.1422], ["Rh", "6c", 0, 0, 0.2836], ["Pd", "3a", 0, 0, 0]], "relaxed_in": "r²SCAN", "starting_structure": "a calculated one from the Alexandria database"}, "ground_state": {"method": "r²SCAN", "program": "our DFT code", "energy_above_hull_meV_per_atom": 28, "magnetic_order": "none"}, "notes_on_the_results": {"notes": ["Within 1.5 eV of the Fermi level the density of states, per eV and atom and averaged over about 0.1 eV, is highest (1.49) at +0.75 eV. Within 1.5 eV of the Fermi level it is lowest (0.36) at the upper end of that range."]}, "run_times": {"this_property": ["Our DFT code, r²SCAN single point with density of states (7 atoms, 15×15×15 k-mesh, 28×28×28 k-mesh for the density of states): 65 s on 16 vCPUs (AMD EPYC)."]}}